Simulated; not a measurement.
{"formula": "SnO(SO4)", "space_group": "C2/c", "property": "band gap", "method": {"name": "HSE06, without phonons or spin–orbit coupling, but for the values that name the coupling", "program": "dft", "known_error": "In our tests on crystals other than halides to which it gave 4 to 6 eV, HSE06 missed 14 measured band gaps by 0.4 eV on average, nearly always too narrow, and 28 edges of absorption by as much, either way."}, "notes": ["The change that spin–orbit coupling makes to the gap is from HSE06 made self-consistent with it.", "Coordinates of k are in the reciprocal axes of the conventional cell."], "values": {"band_gap_eV": 4.94, "gap_type": "indirect, but nearly direct", "valence_top_at": "zone-boundary point k = (0.5, 0.5, 0)", "conduction_bottom_at": "Γ", "least_direct_gap_eV": 4.97, "least_direct_gap_at": "Γ", "band_gap_with_spin_orbit_eV": 4.94, "gap_type_with_spin_orbit": "indirect", "least_direct_gap_with_spin_orbit_eV": 4.98}, "structure": {"cell": {"a": 6.978, "b": 8.288, "c": 7.085, "beta": 115.76}, "sites": [["Sn", "4a", 0, 0, 0], ["S", "4e", 0, 0.3361, 0.25], ["O", "4e", 0, 0.9103, 0.25], ["O", "8f", 0.0891, 0.2345, 0.1355], ["O", "8f", 0.1696, 0.4394, 0.4004]], "relaxed_in": "r²SCAN", "starting_structure": "a calculated one from the Alexandria database"}, "ground_state": {"method": "r²SCAN", "program": "dft", "energy_above_hull_meV_per_atom": 24, "band_gap_eV": 3.74, "band_gap_with_spin_orbit_eV": 3.75, "magnetic_order": "none"}, "run_times": {"this_property": ["HSE06 single point with band energies, 2 runs (14 atoms): 8 s (3×3×3 k-mesh, bands at 1 k-point) and 10 s (30 k-points, bands at 4 k-points) on 16 vCPUs (AMD EPYC).", "HSE06+SOC single point with band energies (14 atoms, 3×3×3 k-mesh, bands at 1 k-point): 56 s on 16 vCPUs (AMD EPYC).", "Together these used 20 vCPU-minutes."]}}